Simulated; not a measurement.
{"formula": "C17H9Cl2NO3Zn", "space_group": "P-1", "property": "band gap", "method": {"name": "HSE06, without phonons or spin–orbit coupling, but for the values that name the coupling", "program": "dft", "known_error": ""}, "notes": ["HSE06's band edges were sought on its k-mesh, at points where the ground state's bands lie at or near their edges, and where its own levels pointed to a narrower gap. So a place that symmetry doesn't fix is usually taken from those bands, and is only rough.", "Coordinates of k are in the reciprocal axes of the conventional cell."], "structure": {"cell": {"a": 8.064, "b": 9.239, "c": 9.807, "alpha": 99.24, "beta": 97.46, "gamma": 91.99}, "sites": [["N", "2i", 0.0567, 0.3407, 0.2059], ["H", "2i", 0.018, 0.1445, 0.6165], ["H", "2i", 0.1141, 0.5981, 0.9463], ["H", "2i", 0.1231, 0.3418, 0.8242], ["H", "2i", 0.2391, 0.9268, 0.8526], ["H", "2i", 0.4106, 0.9812, 0.7673], ["H", "2i", 0.3744, 0.8654, 0.2736], ["H", "2i", 0.3655, 0.6183, 0.1299], ["H", "2i", 0.4359, 0.0846, 0.4972], ["H", "2i", 0.4725, 0.5758, 0.7901], ["Zn", "2i", 0.1324, 0.1434, 0.0971], ["C", "2i", 0.0392, 0.5603, 0.846], ["C", "2i", 0.0433, 0.4177, 0.777], ["C", "2i", 0.0555, 0.7736, 0.4266], ["C", "2i", 0.0546, 0.628, 0.3528], ["C", "2i", 0.1563, 0.8034, 0.5513], ["C", "2i", 0.155, 0.5214, 0.4098], ["C", "2i", 0.1502, 0.3806, 0.3304], ["C", "2i", 0.2554, 0.6975, 0.6075], ["C", "2i", 0.2595, 0.5547, 0.5413], ["C", "2i", 0.2524, 0.2666, 0.3793], ["C", "2i", 0.2983, 0.9094, 0.758], ["C", "2i", 0.359, 0.4432, 0.5953], ["C", "2i", 0.3528, 0.3011, 0.5148], ["C", "2i", 0.4501, 0.7812, 0.3105], ["C", "2i", 0.4439, 0.6413, 0.2302], ["C", "2i", 0.4474, 0.1911, 0.5633], ["C", "2i", 0.4628, 0.4693, 0.7244], ["O", "2i", 0.1816, 0.932, 0.6403], ["O", "2i", 0.2515, 0.1444, 0.3032], ["O", "2i", 0.3414, 0.7593, 0.7298], ["Cl", "2i", 0.1073, 0.8836, 0.081], ["Cl", "2i", 0.3454, 0.2209, 0.9979]], "relaxed_in": "r²SCAN+rVV10", "starting_structure": "a measured one from the Crystallography Open Database"}, "values": {"band_gap_eV": 2.23, "gap_type": "indirect", "valence_top_at": "zone-boundary point k = (0.5, 0, −0.5)", "conduction_bottom_at": "zone-boundary point k = (0, 0.5, 0)", "least_direct_gap_eV": 2.39, "least_direct_gap_at": "near k = (0.33, 0.25, 0.17)", "band_gap_with_spin_orbit_eV": 2.23}, "ground_state": {"method": "r²SCAN+rVV10", "program": "dft", "energy_above_hull_meV_per_atom": 237, "band_gap_eV": 1.66, "magnetic_order": "none"}, "notes_on_the_results": {"notes": ["Spin–orbit coupling doesn't change the gap in r²SCAN on this structure, and so is taken not to change HSE06's.", "The remaining notes are on the crystal's structure and ground state.", "Its volume ends 5% smaller than in the measured structure from which it began. The calculation leaves out thermal and zero-point expansion."]}, "run_times": {"this_property": ["HSE06 single point with band energies (66 atoms, 12 k-points, bands at 7 k-points): 69 s on 32 vCPUs (Intel Xeon).", "r²SCAN single point, 2 runs (66 atoms): 10 s (18 k-points) and 18 s (60 k-points) on 16 vCPUs (AMD EPYC).", "r²SCAN single point with band energies, 3 runs (66 atoms, 18 k-points): from 11 s (bands at 15 k-points) to 29 s (bands at 95 k-points) on 16 vCPUs (AMD EPYC), summing to 60 s.", "r²SCAN+SOC single point with band energies (66 atoms, 18 k-points, with a search for the band edges over many further k-points): 25 s on 16 vCPUs (AMD EPYC).", "Together these used 67 vCPU-minutes.", "Of these, the runs added for a study of the band edges with spin–orbit coupling (methods run: r²SCAN, r²SCAN+SOC) used 30 vCPU-minutes.", "A calculation may also rest on runs that weren't added for it."]}}